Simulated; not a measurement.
{"formula": "KLiSO4", "space_group": "P6_3", "property": "relaxed structure and formation energy", "method": {"name": "r²SCAN", "program": "dft", "known_error": "On oxides and halides in our tests, it missed measured formation enthalpies by 0.07 eV per atom and volumes by 1% on average. Its competing phases and elements may have used any of our builds. Put on one zero, their energies agreed within 0.13 meV per atom in nine of ten, but about one magnetic run in fifty ended in another state."}, "notes": ["A learned potential took the relaxation's first steps, and DFT finished it. No distortion of lower symmetry was looked for, except any that an order of spins or orbitals brings, so the crystal may be unstable against one.", "The hull is built from a list of measured and predicted phases of these elements, in the same method. Most of those were relaxed by a learned potential and then loosely by DFT, which in a few left the potential's cell as it was.", "A label such as O1 counts that element's sites, in the structure's order.", "The formation energy is relative to bcc K, bcc Li, orthorhombic S₈ and O₂ molecules.", "The gap in r²SCAN is typically 20 to 30% too narrow, by our tests."], "values": {"formation_energy_eV_per_atom": -2.053, "energy_above_hull_meV_per_atom": 0, "cohesive_energy_eV_per_atom": 4.44, "band_gap_eV": 6.11, "gap_is_direct": false, "least_direct_gap_eV": 6.2, "density_g_per_cm3": 2.4, "volume_Å3_per_atom": 14.07, "magnetic_order": "none", "dimensions_of_bonding": 3, "is_polar": true, "nearest_neighbours_Å": {"S–O": 1.48, "Li–O": 1.91, "K–O": 2.84}, "neighbours": {"K": "9 O (3 at 2.84, 3 at 2.93 and 3 at 2.96 Å)", "Li": "4 O (1 at 1.91 and 3 at 1.92 Å) [LiO₄ tetrahedron, angles 105 to 114°]", "S": "4 O at 1.48 Å", "O1": "1 S at 1.48 Å, 1 Li at 1.91 Å and 3 K at 2.96 Å", "O2": "1 S at 1.48 Å, 1 Li at 1.92 Å and 2 K at 2.84 and 2.93 Å"}, "shortest_distances_of_other_pairs_Å": {"K–Li": 3.37}, "lowest_mixture_of_other_formulas": [{"formula": "K2SO4", "space_group": "Pnma", "share_of_atoms": 0.5, "formation_energy_eV_per_atom": -2.047, "structure_is_from": "the Materials Project"}, {"formula": "Li2SO4", "space_group": "P2_1/c", "share_of_atoms": 0.5, "formation_energy_eV_per_atom": -2.043, "structure_is_from": "the Materials Project"}], "energy_above_that_mixture_meV_per_atom": -7}, "measured": ["Measured at an unlisted temperature: a = 5.142 Å and c = 8.634 Å (Solans et al., Journal of Solid State Chemistry 148, 316, 1999; COD 1521953). The relaxed volume is 0.4% smaller. In the measured cell, the relaxed fractional coordinates put every atom within 0.04 Å of its measured place.", "The measured refractive index is 1.469, for light polarised along c, by immersion in index liquids, on a powder (Swanson et al., NBS Monograph 25, Section 3, 1964).", "The measured refractive index is 1.471, for light polarised in the basal plane, by immersion in index liquids, on a powder (Swanson et al., NBS Monograph 25, Section 3, 1964).", "The measured elastic constants are C₁₁ = 57.2 GPa, C₁₂ = 28.7 GPa, C₁₃ = 22.4 GPa, C₃₃ = 67.3 GPa and C₄₄ = 21.5 GPa, at room temperature, by ultrasonic measurement, on a single crystal (quoted by Yousefpour and Bhattacharya, arXiv:2612.09144, 2026).", "Measured: density 2.39 g/cm³ (hexagonal).", "Measured: density 2.393 g/cm³.", "Measured: volume 14.12 Å³/atom (diffraction)."], "structure": {"cell": {"a": 5.11, "c": 8.71}, "sites": [["K", "2a", 0, 0, 0], ["Li", "2b", "1/3", "2/3", 0.1871], ["S", "2b", "1/3", "2/3", 0.7983], ["O", "2b", "1/3", "2/3", 0.9683], ["O", "6c", 0.0574, 0.3946, 0.7432]], "relaxed_in": "r²SCAN", "before_relaxation": {"source": "a measured one from the Crystallography Open Database", "space_group": "P6_3", "cell": {"a": 5.142, "c": 8.634}, "sites": [["K", "2a", 0, 0, 0], ["Li", "2b", "1/3", "2/3", 0.1804], ["S", "2b", "1/3", "2/3", 0.7931], ["O", "2b", "1/3", "2/3", 0.9628], ["O", "6c", 0.0575, 0.4021, 0.74]]}}, "notes_on_the_results": {"notes": ["Through its 4 O, Li shares corners with 4 S. Through its 4 O, S shares corners with 4 Li. That count leaves out K.", "Another structure of this formula, one from the Materials Project in space group P31c, is level with the crystal, and has nearly the same volume.", "The relaxed crystal is itself among the listed phases, one from the Materials Project, and the Materials Project or the COD lists a sample in its space group.", "No moments survive from a start with parallel spins.", "The band gap is indirect, from a point near k = (0, 0, 0.33) to Γ. At their nearest, the two edges' k-points lie 0.24 Å⁻¹ apart. The least direct gap lies at a point near k = (0, 0, 0.07). Here k is in the reciprocal axes of the conventional cell."]}, "run_times": {"relaxation_and_ground_state": ["r²SCAN single point, 2 runs (14 atoms): 12 s (75 k-points, spin-polarised) and 14 s (320 k-points) on 4 vCPUs (AMD EPYC).", "r²SCAN relaxation (14 atoms, 75 k-points, 6 steps): 18 s on 4 vCPUs (AMD EPYC).", "r²SCAN single point with band energies, 3 runs (14 atoms, 75 k-points): from 8 s (bands at 9 k-points) to 25 s (bands at 60 k-points) on 4 vCPUs (AMD EPYC), summing to 41 s.", "Together these used 5.7 vCPU-minutes."]}}